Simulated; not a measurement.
{"formula": "TbN", "space_group": "Fm-3m", "property": "the elastic constants, and the bulk, shear and Young's moduli", "method": {"name": "small strains, starting from the crystal as relaxed in PBE+D3", "program": "our DFT code", "run_in": "PBE+D3", "as_run": ["Our DFT code strained the relaxed crystal, in PBE+D3."], "in_general": "The cell is strained slightly along each independent direction, its atoms are relaxed, and the elastic constants are read from the stresses, in the ground state's own method and magnetic order. The moduli are Hill's means for a dense polycrystal at 0 K. They say how a perfect crystal gives at first, and nothing of when it yields or breaks. Our DFT code, VASP or ABINIT gives the forces and stresses, and our own scripts fit the constants to them. Outside our DFT code they also relax the atoms, and they correct VASP's stress for its cutoff.", "caveats": ["Our PAW files hold the 4f electrons of Tb in the core, as those of a trivalent ion, so its 4f moments and levels are left out unless a method treats that shell by name."]}, "notes": ["Our DFT code strained the relaxed crystal, in PBE+D3."], "structure": {"cell": {"a": 4.91}, "sites": [["Tb", "4a", 0, 0, 0], ["N", "4b", 0.5, 0.5, 0.5]], "relaxed_in": "PBE+D3", "starting_structure": "a measured one from the Crystallography Open Database"}, "values": {"bulk_modulus_in_GPa": 167, "shear_modulus_in_GPa": 127, "Young's_modulus_in_GPa": 304}, "notes_on_the_results": {"notes": ["Elastic constants in GPa (atoms relaxed under strains of about 2%): C₁₁ = 354, C₁₂ = 73.9, C₄₄ = 119.", "A polycrystal, by Hill's mean: bulk modulus 167 GPa, shear modulus 127 GPa, Young's modulus 304 GPa, Poisson's ratio 0.20."]}, "run_times": {"this_calculation": ["Our DFT code, PBE+D3 relaxation in a fixed cell for the elastic constants, 2 runs (2 atoms, 24×24×24 k-mesh, 1 step): 3 s each on 16 vCPUs (AMD EPYC)."]}}